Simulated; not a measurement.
{"formula": "Cs2Ce2Se5", "space_group": "Cmce", "property": "electric field gradients and quadrupole couplings", "method": {"name": "r²SCAN+rVV10", "program": "dft", "known_error": "In our tests on 74 crystals, 83 quadrupole couplings of various elements lay typically 10% from the measured ones, and within 25% four times in five, though small ones can be far off."}, "notes": ["The gradients are for atoms at rest. Vzz is the tensor's principal value of largest size. A coupling is the size of eQVzz/h, for the isotope's tabulated quadrupole moment Q (Stone, IAEA, INDC(NDS)-0833, 2021). A site's number counts its element's sites in the structure's order.", "Spin–orbit coupling is left out, which can move the gradients at and beside Ce. In our tests it moved some heavy elements' by next to nothing, and Bi's in Bi₂Se₃ by over half.", "The remaining notes are on the crystal's structure and ground state.", "r²SCAN leaves the 4f electron of trivalent Ce at the Fermi level, which can make an insulator a metal. A partly filled 4f shell has several states in r²SCAN, and a calculation can end in one that is up to 0.1 eV per atom above the lowest."], "caution": "Some of these results are doubtful; see the notes after them.", "values": {"sites": {"Cs": {"Vzz_1e21_V_per_m2": -8.94, "asymmetry": 0.48, "Vzz_axis": "along a (towards a neighbouring Se)", "isotope": "133Cs", "quadrupole_coupling_size_MHz": 0.741, "highest_NQR_line_MHz": 0.155}, "Ce": {"Vzz_1e21_V_per_m2": null}, "Se1": {"Vzz_1e21_V_per_m2": -8.16, "asymmetry": 0.02}, "Se2": {"Vzz_1e21_V_per_m2": 5.44, "asymmetry": 0.6}}}, "structure": {"cell": {"a": 17.306, "b": 8.057, "c": 8.064}, "sites": [["Cs", "8d", 0.208, 0, 0], ["Ce", "8f", 0, 0.1643, 0.3361], ["Se", "4a", 0, 0, 0], ["Se", "16g", 0.1049, 0.1437, 0.6436]], "relaxed_in": "r²SCAN+rVV10", "starting_structure": "a calculated one from the Alexandria database"}, "ground_state": {"method": "r²SCAN+rVV10", "program": "dft", "energy_above_hull_meV_per_atom": 45, "magnetic_order": "none"}, "notes_on_the_results": {"notes": ["In 10²¹ V/m², Vzz comes out as −2.92 (asymmetry 0.85) at Ce. That isn't given as a value, since the f shell may be partly filled, and this calculation can't be relied on for which of its orbitals are filled.", "Where the asymmetry is near 1, Vzz's sign and axis say little.", "The remaining notes are on the crystal's structure and ground state.", "At its size, the gap in r²SCAN+rVV10 is typically 20 to 40% too narrow, by our tests, and can be under half the real one.", "Its Ce comes out tetravalent, with no moment, which is doubtful in a compound without N, O, F or Cl: in our tests Ce was trivalent in all 30 such compounds that had a gap and a measured structure, though most of their formulas ask for that. So the real crystal, if it exists, may have moments on Ce, and then a narrower gap or none, whatever the method's usual error."]}, "run_times": {"this_property": ["r²SCAN+rVV10 single point with electric field gradients (18 atoms, 90 k-points): 53 s on 16 vCPUs (Intel Xeon)."]}}